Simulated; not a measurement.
{"formula": "Sr2CoO4", "space_group": "Cmce", "property": "magnetic ground state among collinear orders", "method": {"name": "r²SCAN+U (U = 2.3 eV on Co)", "program": "dft", "known_error": "On oxides and halides with a U in our tests, it told rightly whether a magnet has a net moment or is an antiferromagnet in 158 of 184, missed measured ordered moments by 0.3 μB on average, and gave an order to 10 of 11 that really have none. Its competing phases and elements may have used any of our builds. Put on one zero, their energies agreed within 0.13 meV per atom in nine of ten, but about one magnetic run in fifty ended in another state."}, "notes": ["The moments are spins alone, and a site's is that within a sphere whose radius is about 0.4 of its atom's shortest bond.", "A label such as O1 counts that element's sites, in the structure's order.", "In our tests on oxides, the gap in r²SCAN with a U missed measured ones by 0.5 eV on average, and was about as often too wide as too narrow."], "caution": "Some of these results are doubtful; see the notes after them.", "values": {"magnetic_order": "ferromagnetic", "kind_of_order_is_decided_in_this_method": false, "net_moment_μB_per_formula_unit": 3.0, "magnetisation_T": 0.38, "site_moments_μB": {"Co": 2.34, "O1": -0.04, "O2": 0.22}, "list_of_orders": [{"order": "parallel spins", "energy_meV_per_magnetic_atom": 0}, {"order": "spins opposed in none of the Co–Co pairs at 3.83 Å and all at 6.83 Å", "energy_meV_per_magnetic_atom": 0.4}, {"order": "spins opposed in 1/4 of the Co–Co pairs at 3.83 Å and 3/4 at 6.83 Å", "energy_meV_per_magnetic_atom": 9.3}, {"order": "spins opposed in half of the Co–Co pairs at 3.83 Å and 1/4 at 6.83 Å", "energy_meV_per_magnetic_atom": 15.6}, {"order": "spins opposed in all of the Co–Co pairs at 3.83 Å and half at 6.83 Å", "energy_meV_per_magnetic_atom": 113}]}, "structure": {"cell": {"a": 12.538, "b": 5.415, "c": 5.415}, "sites": [["Sr", "8d", 0.3552, 0, 0], ["Co", "4a", 0, 0, 0], ["O", "8d", 0.1585, 0, 0], ["O", "8f", 0, 0.2301, 0.2301]], "relaxed_in": "r²SCAN+U (U = 2.3 eV on Co)", "starting_structure": "a calculated one from the Alexandria database"}, "ground_state": {"method": "r²SCAN+U", "program": "dft", "energy_above_hull_meV_per_atom": 0}, "notes_on_the_results": {"notes": ["By their coarse meshes of k-points, the list's energies can be several meV off.", "The crystal's relaxation began in space group C2/m with 28 atoms in the primitive cell, and ended within 0.03 Å of the higher symmetry of space group Cmce.", "The magnetic order is undecided, since the lowest states are too close to rank with confidence. One of them has opposed spins and no net moment, and the values are for another. The pairs that O bridges at over 140° are Co–O–Co at 3.83 Å (180°).", "This is the lowest state found from 11 collinear starts. The list's distances and energies, per Co, are from rougher runs with fewer k-points, on the structure relaxed from parallel spins. With the two compared states relaxed and with the full k-points, the best other state lies 0.4 meV per Co higher. In the rougher runs, an opposed order at +0.4 meV per Co has a gap in r²SCAN+U that is 0.10 eV wider than parallel spins'. The list leaves out further states, from +16.0 up.", "The electrons with a U may settle in several states, and this is the lowest that a search found in this cell."]}}